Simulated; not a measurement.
{"formula": "MnFe14Si", "space_group": "Cmmm", "property": "relaxed structure and formation energy", "method": {"name": "r²SCAN", "program": "dft", "known_error": "On magnetic metals in our tests, it missed measured formation enthalpies by 0.08 eV per atom and volumes by 2% on average. Its competing phases and elements may have used one too. Put on one zero, their energies agreed within 0.13 meV per atom in nine of ten, but about one magnetic run in fifty ended in another state."}, "notes": ["A learned potential took the relaxation's first steps, and DFT finished it. No distortion of lower symmetry was looked for, except any that an order of spins or orbitals brings, so the crystal may be unstable against one.", "The hull is built from a list of measured and predicted phases of these elements, in the same method. Most of those were relaxed by a learned potential and then loosely by DFT, which in a few left the potential's cell as it was.", "In our tests the cohesive energies of 22 transition metals missed by 0.4 eV per atom on average, and a compound carries its elements' errors in proportion.", "The states at the Fermi level are averaged over about 0.1 eV.", "A label such as Fe1 counts that element's sites, in the structure's order.", "The formation energy is relative to antiferromagnetic δ-Mn (lower in r²SCAN than its usual form), ferromagnetic bcc Fe and diamond Si.", "Our list of phases has no other structure of this formula, so none was compared.", "r²SCAN puts the magnetic metals Cr, Fe and Co too low in energy beside many of their compounds, so one that has been made can seem unstable, most of all where that element is among its competing phases. In our tests, the formation energies of CoSb, Co₂P, Zr₂Co, HfCo₂, FeGe, FeSi and Cr₃Si lay about 0.1 to 0.2 eV per atom above measured ones, but those of Pt's alloys with Cr or Fe (CrPt₃, FePt, FePt₃ and Fe₃Pt) lay about as far below.", "r²SCAN can give a metal moments that are too large, or that the real one lacks, and can choose the wrong order."], "values": {"formation_energy_eV_per_atom": -0.032, "energy_above_hull_meV_per_atom": 37, "cohesive_energy_eV_per_atom": 4.61, "band_gap_eV": 0.0, "states_at_fermi_level_per_eV_per_atom": 0.62, "unenhanced_sommerfeld_coefficient_mJ_per_K2_per_mol_of_atoms": 1.47, "density_g_per_cm3": 7.66, "volume_Å3_per_atom": 11.72, "magnetic_order": "ferromagnetic", "kind_of_order_is_decided_in_this_method": true, "net_moment_μB_per_formula_unit": 38.84, "dimensions_of_bonding": 3, "is_polar": false, "nearest_neighbours_Å": {"Fe–Fe": 2.45, "Fe–Si": 2.48, "Mn–Fe": 2.48}, "neighbours": {"Mn": "12 Fe (4 at 2.48, 4 at 2.51 and 4 at 2.84 Å) and 2 Si at 2.87 Å", "Fe1, Fe2 and Fe4": "14 Fe (8 at 2.45 to 2.50 and 6 at 2.83 to 2.88 Å)", "Fe3": "10 Fe (4 at 2.46, 2 at 2.87 and 4 at 2.88 Å), 2 Mn at 2.48 Å and 2 Si at 2.48 Å", "Fe5": "12 Fe (8 at 2.46 to 2.50 and 4 at 2.87 to 2.88 Å), 1 Si at 2.83 Å and 1 Mn at 2.84 Å", "Fe6": "12 Fe (6 at 2.45 to 2.48 and 6 at 2.83 to 2.89 Å), 1 Si at 2.50 Å and 1 Mn at 2.51 Å", "Si": "12 Fe (4 at 2.48, 4 at 2.50 and 4 at 2.83 Å) and 2 Mn at 2.87 Å"}, "lowest_mixture_of_other_formulas": [{"formula": "Fe17Si", "space_group": "C2/m", "share_of_atoms": 0.75, "formation_energy_eV_per_atom": -0.06, "structure_is_from": "our own calculations"}, {"formula": "Fe", "share_of_atoms": 0.167}, {"formula": "Mn3Si", "space_group": "I4/mmm", "share_of_atoms": 0.083, "formation_energy_eV_per_atom": -0.283, "structure_is_from": "our own calculations"}], "energy_above_that_mixture_meV_per_atom": 37}, "structure": {"cell": {"a": 5.75, "b": 8.072, "c": 8.079}, "sites": [["Mn", "2a", 0, 0, 0], ["Fe", "2c", 0.5, 0, 0.5], ["Fe", "2d", 0, 0, 0.5], ["Fe", "4e", 0.25, 0.25, 0], ["Fe", "4f", 0.25, 0.25, 0.5], ["Fe", "8n", 0, 0.2502, 0.2464], ["Fe", "8o", 0.2511, 0, 0.254], ["Si", "2b", 0.5, 0, 0]], "relaxed_in": "r²SCAN", "before_relaxation": {"source": "a calculated one from the Alexandria database", "space_group": "Cmmm", "cell": {"a": 5.652, "b": 7.998, "c": 8.005}, "sites": [["Mn", "2a", 0, 0, 0], ["Fe", "2c", 0.5, 0, 0.5], ["Fe", "2d", 0, 0, 0.5], ["Fe", "4e", 0.25, 0.25, 0], ["Fe", "4f", 0.25, 0.25, 0.5], ["Fe", "8n", 0, 0.2512, 0.2482], ["Fe", "8o", 0.2494, 0, 0.2499], ["Si", "2b", 0.5, 0, 0]]}}, "notes_on_the_results": {"notes": ["The relaxed crystal is itself among the listed phases, one from Alexandria."]}, "run_times": {"relaxation_and_ground_state": ["The learned potential PET-OMat, first guess at the structure, which DFT may not use (16 atoms): 11 s on 4 vCPUs (AMD EPYC).", "r²SCAN single point, 20 runs (16 atoms): from 13 s (48 k-points, spin-polarised) to 1.8 min (256 k-points, spin-polarised, light settings) on 4 vCPUs, summing to 15 min.", "r²SCAN single point, 10 runs (spin-polarised, light settings): from 10 s (16 atoms, 256 k-points) to 37 s (32 atoms, 128 k-points) on 16 vCPUs (AMD EPYC), summing to 3.4 min.", "r²SCAN single point, 2 runs (16 atoms, 1,152 k-points, spin-polarised): 4 to 6 s each on one H100 GPU.", "r²SCAN relaxation (16 atoms, 240 k-points, spin-polarised, 7 steps): 40 s on 16 vCPUs (AMD EPYC).", "r²SCAN relaxation, 2 runs (16 atoms, 240 k-points, spin-polarised): 97 s (6 steps) and 3.1 min (7 steps) on 4 vCPUs (Intel Xeon).", "r²SCAN single point, 8 runs (16 atoms, 256 k-points, spin-polarised, light settings): 2.8 to 5.8 min each on 16 vCPUs, summing to 30 min.", "r²SCAN single point, 3 runs (16 atoms, 256 k-points, spin-polarised, light settings): 2.3 to 5.8 min each on 4 vCPUs, summing to 12 min.", "r²SCAN single point (16 atoms, 256 k-points, spin-polarised, light settings): 2.9 min on one H100 GPU.", "r²SCAN single point, with its SCF unconverged, 4 runs (16 atoms, 256 k-points, spin-polarised, light settings): 7.5 to 16 min each on 4 vCPUs, summing to 41 min.", "r²SCAN single point with band energies (16 atoms, 1,152 k-points, bands at 193 k-points, spin-polarised): 5 s on one H100 GPU.", "Together these used 14 vCPU-hours and 3.2 min of an H100."]}}